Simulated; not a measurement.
{"formula": "Co(N2H5)2(SO4)2", "space_group": "P-1", "property": "magnetic ordering temperature, exchange couplings and magnons", "method": {"name": "r²SCAN+U+rVV10 (U = 2.3 eV on Co) fit to collinear orders' energies, with a classical Monte Carlo", "program": "The DFT code and UppASD 6.0.2", "known_error": "On oxides and fluorides with a U it was mostly too low, and came within a quarter of the measured ordering temperature for 7 of 9 in our first test but only 1 of 11 in a second, where it gave 0.1 to 2 times the measured one, and it was far too high for a ferromagnetic iodide."}, "notes": ["The couplings are from the energies of collinear orders, with the relaxed crystal held. 14 runs were made, in cells of up to 50 atoms. The k-meshes have 24 to 36 points.", "They are fitted to E = −Σ J e·e over pairs of unit vectors, so a positive J favours parallel spins. There are 7 couplings, out to 9.0 Å, which take in those of longer bonds. The fit has no separate term for one bond within that reach. They have as many terms as there are energies, so nothing tests the fit.", "The magnons are from linear spin-wave theory without anisotropy.", "The Curie–Weiss temperature is much rougher than an ordering temperature, and can have the wrong sign where couplings compete.", "A coupling's neighbours are the number of such pairs that an atom of its first site has, on average.", "With the same couplings, quantum spins S would have mean-field and Curie–Weiss temperatures (S + 1)/S times as large as these classical ones.", "With a U the couplings and magnons may still be too strong. Classical spins order too low, which can hide that in the temperature.", "The remaining notes are on the crystal's structure and ground state.", "In our tests on oxides, the gap in r²SCAN with a U missed measured ones by 0.5 eV on average, and was about as often too wide as too narrow.", "r²SCAN+U+rVV10 can choose the wrong magnetic order, or give one to a crystal that really has none."], "caution": "Some of these results are doubtful; see the notes after them.", "values": {"neel_temperature_K": 1.9, "mean_field_temperature_K": 7.1, "curie_weiss_temperature_K": -7.3, "model_keeps_the_order": true, "magnon_bandwidth_meV": 1.2, "fastest_magnon_speed_km_per_s": 0.97, "slowest_magnon_speed_km_per_s": 0.06, "mean_spins_with_what_they_induce_μB": {"Co": 3.0}, "chief_couplings": [{"pair": "Co–Co", "distance_Å": 5.32, "neighbours": 2, "spins": "opposed", "J_meV": -0.87}, {"pair": "Co–Co", "distance_Å": 5.73, "neighbours": 2, "spins": "parallel", "J_meV": 0.0}, {"pair": "Co–Co", "distance_Å": 7.22, "neighbours": 2, "spins": "opposed", "J_meV": 0.0}, {"pair": "Co–Co", "distance_Å": 7.25, "neighbours": 2, "spins": "opposed", "J_meV": -0.06}, {"pair": "Co–Co", "distance_Å": 7.76, "neighbours": 2, "spins": "parallel", "J_meV": -0.01}, {"pair": "Co–Co", "distance_Å": 8.94, "neighbours": 2, "spins": "parallel", "J_meV": 0.0}, {"pair": "Co–Co", "distance_Å": 9.01, "neighbours": 2, "spins": "opposed", "J_meV": 0.0}]}, "measured": ["Measured: Néel temperature 1.6 K (triclinic, long-range ordering of weakly coupled chains, heat capacity).", "Measured: Néel temperature 1.6 K."], "structure": {"cell": {"a": 5.322, "b": 5.729, "c": 7.25, "alpha": 92.91, "beta": 105.5, "gamma": 98.5}, "sites": [["Co", "1a", 0, 0, 0], ["N", "2i", 0.063, 0.8269, 0.2558], ["N", "2i", 0.2599, 0.6747, 0.2834], ["H", "2i", 0.1209, 0.941, 0.378], ["H", "2i", 0.108, 0.2774, 0.7376], ["H", "2i", 0.2126, 0.5471, 0.1701], ["H", "2i", 0.2778, 0.5972, 0.412], ["H", "2i", 0.4373, 0.7809, 0.2882], ["S", "2i", 0.3609, 0.7481, 0.7809], ["O", "2i", 0.1611, 0.7288, 0.8924], ["O", "2i", 0.3045, 0.529, 0.6491], ["O", "2i", 0.34, 0.9552, 0.668], ["O", "2i", 0.3708, 0.2333, 0.0844]], "relaxed_in": "r²SCAN+U+rVV10 (U = 2.3 eV on Co)", "starting_structure": "a calculated one from the Materials Cloud three-dimensional crystals database, as copied in the data set Massive Atomic Diversity"}, "ground_state": {"method": "r²SCAN+U+rVV10", "program": "dft", "energy_above_hull_meV_per_atom": 87, "magnetic_order": "antiferromagnetic"}, "notes_on_the_results": {"notes": ["All of one atom's couplings add up to: Co +1.84 meV. In such a sum each counts as positive where it favours this order. In the model, parallel spins lie 1.9 meV per spin above this order, with the structure held.", "In the model this order is stable against every small turn, so no spiral, canting or other order lies lower.", "In one direction its order has next to no stiffness, since its layers or chains are hardly coupled or since couplings cancel, and a lone layer or chain of such spins never quite orders. So the Monte Carlo's figure is only an estimate: the temperature at which the order spreads across the finite sample that was simulated, or across one of its layers. Whether and where the real crystal orders would depend on its anisotropy and on quantum fluctuations, which are left out."]}, "run_times": {"this_property": ["r²SCAN+U+rVV10 single point, 14 runs (50 atoms, spin-polarised): from 11 s to 24 s (both of those: 24 k-points) on 16 vCPUs (AMD EPYC), summing to 3.9 min.", "UppASD, classical Heisenberg Monte Carlo temperature scan with the model's ground state and spin waves (2 spins and 14 couplings per cell, supercells of some thousands of spins): 17 s on 16 vCPUs (Intel Xeon).", "Together these used 67 vCPU-minutes."]}}